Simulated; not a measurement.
{"formula": "TiCuSb", "space_group": "I4/mmm", "property": "electric field gradients and quadrupole couplings", "method": {"name": "r²SCAN", "program": "dft", "known_error": "In our tests on 74 crystals, 83 quadrupole couplings of various elements lay typically 10% from the measured ones, and within 25% four times in five, though small ones can be far off."}, "notes": ["The gradients are for atoms at rest. Vzz is the tensor's principal value of largest size. A coupling is the size of eQVzz/h, for the isotope's tabulated quadrupole moment Q (Stone, IAEA, INDC(NDS)-0833, 2021).", "Spin–orbit coupling is left out, which can move the gradients at and beside Sb. In our tests it moved some heavy elements' by next to nothing, and Bi's in Bi₂Se₃ by over half."], "caution": "Some of these results are doubtful; see the notes after them.", "values": {"sites": {"Ti": {"Vzz_1e21_V_per_m2": -2.15, "asymmetry": 0.0, "isotope": "49Ti", "quadrupole_coupling_size_MHz": 12.9, "highest_NQR_line_MHz": 2.76}, "Cu": {"Vzz_1e21_V_per_m2": -2.73, "asymmetry": 0.38, "Vzz_axis": "at right angles to c", "isotope": "63Cu", "quadrupole_coupling_size_MHz": 14.5, "highest_NQR_line_MHz": 7.43}, "Sb": {"Vzz_1e21_V_per_m2": 6.03, "asymmetry": 0.0, "isotope": "121Sb", "quadrupole_coupling_size_MHz": 79.2, "highest_NQR_line_MHz": 23.8}}}, "structure": {"cell": {"a": 3.918, "c": 13.48}, "sites": [["Ti", "4e", 0, 0, 0.1574], ["Cu", "4c", 0, 0.5, 0], ["Sb", "4e", 0, 0, 0.36]], "relaxed_in": "r²SCAN", "starting_structure": "a calculated one from the Alexandria database"}, "ground_state": {"method": "r²SCAN", "program": "dft", "energy_above_hull_meV_per_atom": 110, "magnetic_order": "none"}, "notes_on_the_results": {"notes": ["By Löwdin's projections, Cu's d orbitals hold 9.75 electrons, and dxy + dx²−y² − (dxz + dyz)/2 − dz² is −0.02, with z along the axis of Vzz. These counts move charge from anions to cations, so they compare only between sites with like neighbours, and to about 0.03 electron. A positive imbalance makes Vzz more positive, but uneven p orbitals, which aren't counted, often outweigh it.", "At Ti and Sb, a coarser mesh of k-points may change the gradient by up to a quarter, or by 0.04 × 10²¹ V/m² where it is small."]}, "run_times": {"this_property": ["r²SCAN single point with electric field gradients (6 atoms, 3,888 k-points): 8 s on 16 vCPUs (AMD EPYC).", "r²SCAN single point with electric field gradients (6 atoms, 1,728 k-points): 27 s on 4 vCPUs (Intel Xeon).", "r²SCAN single point (6 atoms, 972 k-points): 35 s on 4 vCPUs (Intel Xeon).", "Together these used 6.3 vCPU-minutes."]}}